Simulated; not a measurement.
{"series": "Core levels of the products of the adsorption of the compounds SiX4 on bare NiSi(010), in the setting Pnma, whose b is the shortest axis", "what_changes": "the ligands", "about": "These values are gathered from the members' own records, and the series may have further members that aren't given here. A pair of members is compared in the methods that have both. The methods disagree on it if two put it in opposite orders, each by more than any stated margin, and it's otherwise too close to tell if one is within that margin. Signs are counted likewise. A percentage is null where the mean size is within the margin. Agreement between methods doesn't show that they're right.", "quantities": [{"quantity": "Si 2p3/2 binding energy from the Fermi level, in eV", "methods_and_checks": ["Plane-wave PAW DFT in VASP 6.6.1, as the difference of total energies with and without a core hole, corrected on a surface for the hole's periodic images. Each functional takes the same structure, which r²SCAN+rVV10 in our DFT code relaxed, mostly from a learned potential's proposal. Each element's binding energies are tied to one measured line, so the functionals' agreement on their size shows little, and it's their changes between members that test them. The runs have a frozen core, and on our test molecules r²SCAN's 2p shifts of Al, Si, P and S were on average 6 to 7% larger than all-electron PySCF's, by up to 0.6 eV, and some metals' were off by as large a share or more. A small shift whose initial- and final-state parts nearly cancel can be off by a larger one. A member with unlike atoms of an element gives the sort that its note names. Unless the quantity names an element, that atom can be of another element from one member to the next, as the one that binds comes first. Outside metals each face has its own zero, its vacuum level, so a change of binding energy between faces includes that of their potentials, and spectra wouldn't show it as it stands. Members can differ in their site and coverage, and their own records have the known errors."], "members": [{"member": "SiH4", "note": "2p3/2 of Si in SiH3, bonded to 3 H, and to 2 Ni and Si of the surface; its sort is unchecked against measurements", "r²SCAN": 100.14, "RPBE": 100.15, "PBEsol": 100.18}, {"member": "SiF4", "note": "2p3/2 of Si in F3Si, bonded to 3 F, and to Si of the surface; its sort is unchecked against measurements", "r²SCAN": 102.29, "RPBE": 102.17, "PBEsol": 102.12}, {"member": "SiCl4", "note": "2p3/2 of Si in Cl3Si, bonded to 3 Cl, and to Si of the surface; its sort is unchecked against measurements", "r²SCAN": 101.98, "RPBE": 101.85, "PBEsol": 101.86}, {"member": "SiBr4", "note": "2p3/2 of Si in Br3Si, bonded to 3 Br, and to Si of the surface; its sort is unchecked against measurements", "r²SCAN": 101.74, "RPBE": 101.61, "PBEsol": 101.66}, {"member": "SiI4", "note": "2p3/2 of Si in I2Si, bonded to 2 I, and to 2 Si of the surface; its sort is unchecked against measurements", "r²SCAN": 100.15, "RPBE": 100.14, "PBEsol": 100.26}], "agreement": {"margin": 0.1, "all methods": {"on_each_member's_sign": {"agree": 5, "disagree": 0}, "on_each_pair's_order": {"agree": 9, "disagree": 0, "too_close_to_tell": 1}}, "RPBE against r²SCAN": {"on_each_member's_sign": {"agree": 5, "disagree": 0}, "on_each_pair's_order": {"agree": 9, "disagree": 0, "too_close_to_tell": 1}, "mean_difference": -0.076, "mean_absolute_difference_as_percent_of_the_mean_size": 0.1, "mean_absolute_difference_in_changes_between_members_as_percent_of_their_mean_size": 6.5}, "PBEsol against r²SCAN": {"on_each_member's_sign": {"agree": 5, "disagree": 0}, "on_each_pair's_order": {"agree": 9, "disagree": 0, "too_close_to_tell": 1}, "mean_difference": -0.044, "mean_absolute_difference_as_percent_of_the_mean_size": 0.1, "mean_absolute_difference_in_changes_between_members_as_percent_of_their_mean_size": 11.7}}}, {"quantity": "shift of the named atom's line from the free molecule's, in eV", "methods_and_checks": ["Plane-wave PAW DFT in VASP 6.6.1, as the difference of total energies with and without a core hole, corrected on a surface for the hole's periodic images. Each functional takes the same structure, which r²SCAN+rVV10 in our DFT code relaxed, mostly from a learned potential's proposal. Each element's binding energies are tied to one measured line, so the functionals' agreement on their size shows little, and it's their changes between members that test them. The runs have a frozen core, and on our test molecules r²SCAN's 2p shifts of Al, Si, P and S were on average 6 to 7% larger than all-electron PySCF's, by up to 0.6 eV, and some metals' were off by as large a share or more. A small shift whose initial- and final-state parts nearly cancel can be off by a larger one. A member with unlike atoms of an element gives the sort that its note names. Unless the quantity names an element, that atom can be of another element from one member to the next, as the one that binds comes first. Outside metals each face has its own zero, its vacuum level, so a change of binding energy between faces includes that of their potentials, and spectra wouldn't show it as it stands. Members can differ in their site and coverage, and their own records have the known errors."], "members": [{"member": "SiH4", "note": "2p3/2 of Si in SiH3, bonded to 3 H, and to 2 Ni and Si of the surface; counted from free SiH4's Si bonded to 4 H; its sort is unchecked against measurements", "r²SCAN": -2.24, "RPBE": -2.42, "PBEsol": -2.19}, {"member": "SiF4", "note": "2p3/2 of Si in F3Si, bonded to 3 F, and to Si of the surface; counted from free SiF4's Si bonded to 4 F; its sort is unchecked against measurements", "r²SCAN": -4.86, "RPBE": -4.84, "PBEsol": -4.75}, {"member": "SiCl4", "note": "2p3/2 of Si in Cl3Si, bonded to 3 Cl, and to Si of the surface; counted from free SiCl4's Si bonded to 4 Cl; its sort is unchecked against measurements", "r²SCAN": -3.5, "RPBE": -3.53, "PBEsol": -3.4}, {"member": "SiBr4", "note": "2p3/2 of Si in Br3Si, bonded to 3 Br, and to Si of the surface; counted from free SiBr4's Si bonded to 4 Br; its sort is unchecked against measurements", "r²SCAN": -3.19, "RPBE": -3.18, "PBEsol": -3.09}, {"member": "SiI4", "note": "2p3/2 of Si in I2Si, bonded to 2 I, and to 2 Si of the surface; counted from free SiI4's Si bonded to 4 I; its sort is unchecked against measurements", "r²SCAN": -3.92, "RPBE": -3.83, "PBEsol": -3.72}], "agreement": {"margin": 0.1, "all methods": {"on_each_member's_sign": {"agree": 5, "disagree": 0}, "on_each_pair's_order": {"agree": 10, "disagree": 0}}, "RPBE against r²SCAN": {"on_each_member's_sign": {"agree": 5, "disagree": 0}, "on_each_pair's_order": {"agree": 10, "disagree": 0}, "mean_difference": -0.018, "mean_absolute_difference_as_percent_of_the_mean_size": 1.9, "mean_absolute_difference_in_changes_between_members_as_percent_of_their_mean_size": 9.9}, "PBEsol against r²SCAN": {"on_each_member's_sign": {"agree": 5, "disagree": 0}, "on_each_pair's_order": {"agree": 10, "disagree": 0}, "mean_difference": 0.112, "mean_absolute_difference_as_percent_of_the_mean_size": 3.2, "mean_absolute_difference_in_changes_between_members_as_percent_of_their_mean_size": 5.2}}}, {"quantity": "shift from the substrate's own line, of a surface atom that the species has changed, in eV", "methods_and_checks": ["Plane-wave PAW DFT in VASP 6.6.1, as the difference of total energies with and without a core hole, corrected on a surface for the hole's periodic images. Each functional takes the same structure, which r²SCAN+rVV10 in our DFT code relaxed, mostly from a learned potential's proposal. Each element's binding energies are tied to one measured line, so the functionals' agreement on their size shows little, and it's their changes between members that test them. The runs have a frozen core, and on our test molecules r²SCAN's 2p shifts of Al, Si, P and S were on average 6 to 7% larger than all-electron PySCF's, by up to 0.6 eV, and some metals' were off by as large a share or more. A small shift whose initial- and final-state parts nearly cancel can be off by a larger one. A member with unlike atoms of an element gives the sort that its note names. Unless the quantity names an element, that atom can be of another element from one member to the next, as the one that binds comes first. Outside metals each face has its own zero, its vacuum level, so a change of binding energy between faces includes that of their potentials, and spectra wouldn't show it as it stands. Members can differ in their site and coverage, and their own records have the known errors."], "members": [{"member": "SiH4", "note": "2p3/2 of surface Ni bonded to H and 5 Si, and to Si of the species; its sort is unchecked against measurements", "r²SCAN": -0.56, "RPBE": -0.53, "PBEsol": -0.5}, {"member": "SiF4", "note": "2p3/2 of surface Si bonded to 4 Ni and Si, and to F of the species; its sort is unchecked against measurements", "r²SCAN": 0.51, "RPBE": 0.44, "PBEsol": 0.44}, {"member": "SiCl4", "note": "2p3/2 of surface Ni bonded to 4 Si, and to Cl of the species; its sort is unchecked against measurements", "r²SCAN": -0.89, "RPBE": -0.87, "PBEsol": -0.86}, {"member": "SiBr4", "note": "2p3/2 of surface Ni bonded to 4 Si, and to Br of the species; its sort is unchecked against measurements", "r²SCAN": -0.85, "RPBE": -0.83, "PBEsol": -0.81}, {"member": "SiI4", "note": "2p3/2 of surface Ni bonded to 4 Si, and to I of the species; its sort is unchecked against measurements", "r²SCAN": -0.88, "RPBE": -0.85, "PBEsol": -0.84}], "agreement": {"margin": 0.1, "all methods": {"on_each_member's_sign": {"agree": 5, "disagree": 0}, "on_each_pair's_order": {"agree": 7, "disagree": 0, "too_close_to_tell": 3}}, "RPBE against r²SCAN": {"on_each_member's_sign": {"agree": 5, "disagree": 0}, "on_each_pair's_order": {"agree": 7, "disagree": 0, "too_close_to_tell": 3}, "mean_difference": 0.006, "mean_absolute_difference_as_percent_of_the_mean_size": 4.6, "mean_absolute_difference_in_changes_between_members_as_percent_of_their_mean_size": 6.7}, "PBEsol against r²SCAN": {"on_each_member's_sign": {"agree": 5, "disagree": 0}, "on_each_pair's_order": {"agree": 7, "disagree": 0, "too_close_to_tell": 3}, "mean_difference": 0.02, "mean_absolute_difference_as_percent_of_the_mean_size": 6.5, "mean_absolute_difference_in_changes_between_members_as_percent_of_their_mean_size": 8.7}}}]}